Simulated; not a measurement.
{"formula": "Ca2Ag6In", "space_group": "P-3m1", "property": "relaxed structure and formation energy", "method": {"name": "r²SCAN", "program": "dft", "known_error": "On alloys and other crystals with few anions or none in our tests, it missed measured formation enthalpies by 0.05 eV per atom and volumes by 1.5% on average. Its competing phases and elements may have used any of our builds. Put on one zero, their energies agreed within 0.13 meV per atom in nine of ten, but about one magnetic run in fifty ended in another state."}, "notes": ["A learned potential took the relaxation's first steps, and DFT finished it. No distortion of lower symmetry was looked for, except any that an order of spins or orbitals brings, so the crystal may be unstable against one.", "The hull is built from a list of measured and predicted phases of these elements, in the same method. Most of those were relaxed by a learned potential and then loosely by DFT, which in a few left the potential's cell as it was.", "In our tests the cohesive energies of 22 transition metals missed by 0.4 eV per atom on average, and a compound carries its elements' errors in proportion.", "The states at the Fermi level are averaged over about 0.1 eV.", "The formation energy is relative to fcc Ca, fcc Ag and tetragonal In.", "Our list of phases has no other structure of this formula, so none was compared."], "values": {"formation_energy_eV_per_atom": -0.233, "energy_above_hull_meV_per_atom": 30, "cohesive_energy_eV_per_atom": 2.88, "band_gap_eV": 0.0, "states_at_fermi_level_per_eV_per_atom": 0.4, "unenhanced_sommerfeld_coefficient_mJ_per_K2_per_mol_of_atoms": 0.94, "density_g_per_cm3": 7.17, "volume_Å3_per_atom": 21.68, "magnetic_order": "none", "dimensions_of_bonding": 3, "is_polar": false, "nearest_neighbours_Å": {"Ag–Ag": 2.79, "Ag–In": 2.8, "Ca–Ag": 3.2}, "neighbours": {"Ca": "12 Ag (6 at 3.20, 3 at 3.45 and 3 at 3.70 Å), 3 In at 3.55 Å and 3 Ca at 3.90 Å", "Ag": "6 Ag (2 at 2.79, 2 at 2.80 and 2 at 3.15 Å), 1 In at 2.80 Å and 4 Ca (2 at 3.20, 1 at 3.45 and 1 at 3.70 Å)", "In": "6 Ag at 2.80 Å and 6 Ca at 3.55 Å [icosahedron]"}, "lowest_mixture_of_other_formulas": [{"formula": "Ca2Ag7", "space_group": "Cmcm", "share_of_atoms": 0.75, "formation_energy_eV_per_atom": -0.218, "structure_is_from": "the Materials Project"}, {"formula": "CaIn2", "space_group": "P6_3/mmc", "share_of_atoms": 0.167, "formation_energy_eV_per_atom": -0.594, "structure_is_from": "the Materials Project"}, {"formula": "Ag", "share_of_atoms": 0.083}], "energy_above_that_mixture_meV_per_atom": 30}, "structure": {"cell": {"a": 5.939, "c": 6.388}, "sites": [["Ca", "2d", "1/3", "2/3", 0.1453], ["Ag", "6i", 0.1769, 0.8231, 0.6668], ["In", "1a", 0, 0, 0]], "relaxed_in": "r²SCAN", "before_relaxation": {"source": "a calculated one from the Alexandria database", "space_group": "P-3m1", "cell": {"a": 6.154, "c": 6.143}, "sites": [["Ca", "2d", "1/3", "2/3", 0.1541], ["Ag", "6i", 0.1807, 0.8193, 0.6688], ["In", "1a", 0, 0, 0]]}}, "notes_on_the_results": {"notes": ["No lower state came from starting with parallel spins."]}, "run_times": {"relaxation_and_ground_state": ["The learned potential PET-MAD, first guess at the structure, which DFT may not use (9 atoms): 14 s on 4 vCPUs (AMD EPYC).", "r²SCAN single point, 5 runs (9 atoms): from 7 s (180 k-points, light settings) to 20 s (180 k-points, spin-polarised, light settings) on 4 vCPUs, summing to 62 s.", "r²SCAN relaxation (9 atoms, 243 k-points, 5 steps): 9 s on 16 vCPUs (AMD EPYC).", "r²SCAN single point with band energies (9 atoms, 288 k-points, bands at 131 k-points): 10 s on 16 vCPUs (AMD EPYC).", "Together these used 10 vCPU-minutes."]}}